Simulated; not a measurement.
{"formula": "InGaZrBr6", "space_group": "P-31c", "property": "Bader charges", "method": {"name": "r²SCAN+rVV10, with Bader's analysis of the density", "program": "our DFT code", "known_error": "In our tests on over 100 crystals, our DFT code's and VASP's mean charges of an element differed by 0.01 e in the median, and by about 0.3 e at most, in perchlorates, where our DFT code's match a calculation with all the electrons."}, "notes": ["A Bader charge is not an oxidation state: in a salt it's usually smaller, and in an alloy it also counts how the atoms share the space.", "Our own script averages the atoms' charges, and gives any maximum of the density on a bond between two like atoms of a non-metal or metalloid to those atoms.", "The remaining notes are on the crystal's structure and ground state.", "The gap of a halide in r²SCAN+rVV10 is typically 25 to 35% too narrow, by our tests."], "structure": {"cell": {"a": 7.459, "c": 12.742}, "sites": [["In", "2b", 0, 0, 0], ["Ga", "2c", "1/3", "2/3", 0.25], ["Zr", "2d", "2/3", "1/3", 0.25], ["Br", "12i", 0.0379, 0.385, 0.6305]], "relaxed_in": "r²SCAN+rVV10", "starting_structure": "a calculated one from the Alexandria database"}, "values": {"mean_charges_e": {"In": 0.79, "Ga": 0.72, "Zr": 2.23, "Br": -0.62}, "mean_basin_volumes_Å3": {"In": 30.9, "Ga": 22.7, "Zr": 13.0, "Br": 39.1}}, "ground_state": {"method": "r²SCAN+rVV10", "program": "our DFT code", "energy_above_hull_meV_per_atom": 59, "magnetic_order": "none"}, "run_times": {"this_property": ["Our DFT code, r²SCAN+rVV10 single point with Bader charges (18 atoms, 75 k-points): 19 s on 16 vCPUs (Intel Xeon)."]}}